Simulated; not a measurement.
{"material": "A monolayer of Ga₂Se₃, of α-In₂Se₃'s type, at +1% biaxial strain", "series": ["A monolayer of Ga₂Se₃: the biaxial strain changes"], "method": "Plane-wave PAW DFT in VASP, with static nuclei and a dipole correction, for a free-standing layer. It's relaxed in r²SCAN+rVV10 at 600 eV and 9×9 k-points, and everything is relaxed again in each of r²SCAN, PBEsol and LDA. The strain is from each method's own relaxed lattice (positive is tensile), and is held. No larger cell was tried, so an antipolar or other form could lie lower. HSE06 gives single points on the r²SCAN+rVV10 structures, at 350 eV and 9×9 k-points. Levels are generalised Kohn–Sham ones, on the mesh and the lines of symmetry, or for HSE06 on its mesh and at the main method's edges and valleys. Spin–orbit coupling is left out unless it's named, and starts with spin were tried in r²SCAN+rVV10. The layer's type of structure is assumed, and it may never have been made in that form. The polar form is tested by shaking it and relaxing it again without symmetry, in one cell. A reversal is the same in every cell, on the polar form's lattice. Its path is a climbing-image elastic band without symmetry, by way of the lowest of several forms that lie midway between the polarities. Any other of those that lies under that band's top gets a band too, and the lowest top, to within 1%, is the barrier. It's tested for a lower way beside it, by its curvatures or, if it's a midway form, by a shake. HSE06's barrier is the summit of a curve through its energies and slopes at every point of r²SCAN+rVV10's path, and not its own saddle's. Real layers switch by nuclei and moving walls, so the barrier gives no coercive field or Curie temperature. The FFT grids are set by hand, so that compared runs share them, and VASP warns wherever one is under its accurate size.", "definitions": "The cell is hexagonal, with 5 atoms. In the polar form the planes are stacked as AbBcA from the bottom, so that the lower metal is fourfold and the upper one sixfold, and reversal swaps those. The polar shift is the middle anion's height over the metals' mean. A metal counts as sixfold if its second distance to that anion is under 1.38 times its first, unless both metals' are over 1.3 times and they have slid over 0.3 of the lattice constant from the stacking AbCaB. The potential's step is the electrostatic potential in the vacuum above less that below, and so is positive where the dipole points up. An electron's vacuum level is that much higher below than above. The polarisation is the dipole per area, which is ε₀ times the step. The barrier is the top of the path over the polar form, with that form's lattice held.", "known_errors": ["Against measurements, r²SCAN+rVV10's mean absolute error, as a share of their mean, is 0.4% for lattice constants (16 values; 8% in changes between like cases, with 15 of 16 the right way; mark met); 21% for polar displacements in the types of NbOI₂ and CuInP₂S₆ (8 values, mostly too low; 33% in changes between like cases, with 5 of 5 the right way; mark missed); 5% for the metals' pairing in NbOI₂'s type (3 values, mostly too high; 16% in changes between like cases, with 3 of 3 the right way; mark met); and it's right on whether one cell is polar, antipolar or centred for 17 of 17 compounds (mark met). The marks are our own, and were set beforehand. Nearly all those measurements are of bulk crystals, and some at room temperature. They don't include the lattices of SnS, SnSe, GeS or GeSe, on which the methods differ far more.", "Polarisations and barriers weren't checked against measurements. In an early sample of these monolayers, r²SCAN+rVV10's barriers differ from the RPA's by 4.6% (4 cases, mostly above, and 8% at worst). A barrier depends steeply on the lattice. Repeats with other shakes and four times the search found no lower form, and moved the relaxed barriers by up to 0.2 meV a cell in SnS, GeSe and In₂Se₃, and 2.5 meV (0.9%) in CuInP₂S₆.", "In an early sample, Quantum ESPRESSO differs from VASP by 0.1% (2 cases, mostly below, and 0.8% at worst) in the polarisation, and 3.0% (2 cases, and 47% at worst) in the barrier. Each such percentage is the sum of the differences' sizes over the sum of the values'. A later case can differ by more than the sample's worst.", "Band edges and gaps weren't checked against measurements. These methods' gaps, HSE06's included, are usually under a free layer's quasiparticle gap."], "verdict": {"r²SCAN+rVV10": "The polar form is a local minimum.", "r²SCAN": "The polar form is a local minimum.", "PBEsol": "The polar form is a local minimum.", "LDA": "The polar form is a local minimum.", "methods_agree_on_whether_it_has_a_stable_polar_form": "yes", "lower_forms": "Another form, listed below or met on the path of reversal, lies under it by at least 4 meV a cell in r²SCAN."}, "form_relaxed_from_a_polar_start": {"r²SCAN+rVV10": {"lattice_A": [3.814], "thickness_A": 6.25, "polar_shift_A": 0.365}, "r²SCAN": {"lattice_A": [3.831], "thickness_A": 6.25, "polar_shift_A": 0.366}, "PBEsol": {"lattice_A": [3.809], "thickness_A": 6.26, "polar_shift_A": 0.383}, "LDA": {"lattice_A": [3.773], "thickness_A": 6.22, "polar_shift_A": 0.38}, "r²SCAN+rVV10_bonds_A": ["Ga: 1 Se at 2.32, 3 Se at 2.47", "Ga: 3 Se at 2.52, 3 Se at 2.72"], "tension_along_x_and_y_N_per_m": {"r²SCAN+rVV10": [1.32, 1.32], "r²SCAN": [1.29, 1.29], "PBEsol": [1.19, 1.19], "LDA": [1.27, 1.27]}, "polarisation_pC_per_m": {"r²SCAN+rVV10": -11.11, "r²SCAN": -10.92, "PBEsol": -10.22, "LDA": -10.51, "HSE06": -11.5}, "potential's_step_V": {"r²SCAN+rVV10": -1.255, "r²SCAN": -1.233, "PBEsol": -1.154, "LDA": -1.187, "HSE06": -1.298}, "gap_eV": {"r²SCAN+rVV10": 1.388, "r²SCAN": 1.359, "PBEsol": 0.946, "PBEsol with spin–orbit coupling": 0.941, "LDA": 0.93, "HSE06": 1.782}, "valence_and_conduction_edges_against_the_vacuum_above_eV": {"r²SCAN+rVV10": [-6.442, -5.054], "r²SCAN": [-6.443, -5.084], "PBEsol": [-6.094, -5.148], "PBEsol with spin–orbit coupling": [-6.079, -5.138], "LDA": [-6.248, -5.318], "HSE06": [-6.7, -4.918]}, "their_places": {"r²SCAN+rVV10": ["0.33 of the way from Γ to M", "Γ"], "PBEsol with spin–orbit coupling": ["0.33 of the way from Γ to M", "Γ"], "HSE06": ["0.33 of the way from Γ to M", "Γ"]}}, "other_forms'_energies_on_that_lattice_meV_per_cell": {"with sixfold metals and the middle anion centred (AbCaB)": {"r²SCAN+rVV10": 508.8, "r²SCAN": 564.26, "PBEsol": 398.51, "LDA": 383.62, "HSE06": 563.76}, "with both metals fourfold": {"r²SCAN+rVV10": 16.57, "r²SCAN": -4.32, "PBEsol": 66.97, "LDA": 79.14}, "polar, but stacked as AbBaC": {"r²SCAN+rVV10": 6.57, "r²SCAN": 5.89, "PBEsol": 9.04, "LDA": 10.51}}, "reversal_with_the_lattice_held": {"barrier_meV_per_cell": {"r²SCAN+rVV10": 30.8, "r²SCAN": 22.13, "PBEsol": 69.97, "LDA": 80.83, "HSE06": 18.34}, "deeper_well": "In r²SCAN this path passes through a deeper well, out of which the climb is greater than the barrier.", "methods_agree_that_the_top_is_above_the_polar_form": "yes", "route": {"r²SCAN+rVV10": "By the form with both metals fourfold, with a top on each side of that.", "r²SCAN": "By the form with both metals fourfold, with a top on each side of that.", "PBEsol": "By the form with both metals fourfold, with a top on each side of that.", "LDA": "By the form with both metals fourfold, with a top on each side of that."}, "r²SCAN+rVV10_path": {"note": "The second half is the first one's image.", "distance_over_all_atoms_A": [0.0, 0.29, 0.5, 0.74, 0.98, 1.23, 1.59, 1.99, 2.33], "energy_meV_per_cell": [0.0, 4.6, 11.3, 20.8, 28.6, 30.8, 26.5, 19.5, 16.6], "HSE06_energy_meV_per_cell": [0.0, 3.8, 8.9, 14.5, 18.2, 17.4, 11.6, 5.1, 3.2], "polar_shift_A": [0.37, 0.36, 0.34, 0.31, 0.27, 0.22, 0.14, 0.06, 0.0], "potential's_step_V": [-1.26, -1.23, -1.16, -1.03, -0.89, -0.69, -0.46, -0.22, 0.0], "bonds_at_the_top_A": ["Ga: 1 Se at 2.31, 2 Se at 2.46, 1 Se at 2.48", "Ga: 1 Se at 2.41, 1 Se at 2.47, 2 Se at 2.51, 2 Se at 3.13"], "largest_force_left_at_the_top_eV_per_A": 0.015}}, "r²SCAN+rVV10_structure_relaxed_from_a_polar_start": {"cell_A": [[3.3029, -1.9069, 0.0], [3.3029, 1.9069, 0.0], [0.0, 0.0, 21.0]], "fractional_positions": {"Se": "0.0000 0.0000 0.3511; 0.3333 0.3333 0.5149; 0.0000 0.0000 0.6489", "Ga": "0.3333 0.3333 0.4042; 0.6667 0.6667 0.5908"}}, "run_times": ["r²SCAN+rVV10 relaxation in VASP, 5 runs (5 atoms): 175 to 680 s each on 8 vCPUs (AMD EPYC).", "r²SCAN+rVV10 single point and bands in VASP (5 atoms): 140 s on 16 vCPUs (AMD EPYC).", "r²SCAN+rVV10 relaxation in VASP, 6 runs (5 atoms): 437 to 1,352 s each on 16 vCPUs (AMD EPYC).", "r²SCAN+rVV10 elastic band in VASP, 2 runs (5 atoms): 1,856 to 1,916 s each on 32 vCPUs (AMD EPYC, Intel Xeon).", "r²SCAN relaxation in VASP, 4 runs (5 atoms): 108 to 256 s each on 8 vCPUs (AMD EPYC, Intel Xeon).", "r²SCAN single point and bands in VASP (5 atoms): 112 s on 16 vCPUs (AMD EPYC).", "r²SCAN relaxation in VASP, 6 runs (5 atoms): 246 to 2,009 s each on 16 vCPUs (AMD EPYC, Intel Xeon).", "r²SCAN elastic band in VASP, 2 runs (5 atoms): 1,515 to 1,954 s each on 32 vCPUs (AMD EPYC).", "PBEsol relaxation in VASP, 10 runs (5 atoms): 41 to 572 s each on 8 vCPUs (AMD EPYC, Intel Xeon).", "PBEsol single point and bands in VASP (5 atoms): 80 s on 8 vCPUs (AMD EPYC).", "PBEsol single point and bands with spin–orbit coupling in VASP (5 atoms): 174 s on 16 vCPUs (Intel Xeon).", "PBEsol elastic band in VASP (5 atoms): 1,021 s on 32 vCPUs (Intel Xeon).", "LDA relaxation in VASP, 10 runs (5 atoms): 51 to 563 s each on 8 vCPUs (AMD EPYC, Intel Xeon).", "LDA single point and bands in VASP (5 atoms): 58 s on 8 vCPUs (Intel Xeon).", "LDA elastic band in VASP (5 atoms): 1,368 s on 32 vCPUs (AMD EPYC).", "HSE06 single point in VASP, 11 runs (5 atoms): 343 to 1,353 s each on 32 vCPUs (AMD EPYC, Intel Xeon).", "r²SCAN+rVV10 single points with spin in VASP (5 atoms): 604 s on 16 vCPUs (Intel Xeon).", "r²SCAN+rVV10 single points with spin in VASP (5 atoms): 494 s on 8 vCPUs (Intel Xeon)."]}